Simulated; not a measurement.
{"material": "Ga0.75Sc0.25N with compensating vacancies on 2.08% of the cation sites and compensating vacancies on 2.08% of the N sites, stress-free", "series": ["Wurtzites with 1 anion vacancy and 1 cation vacancy, in a cell of 48 formula units, stress-free: the host changes", "Ga0.75Sc0.25N with n anion vacancies and n cation vacancies, in a cell of 48 formula units, stress-free: the number n changes"], "method": "Plane-wave PAW DFT in our DFT code, with static nuclei, in a neutral periodic cell of 48 formula units, Ga35Sc12N47. Structures were searched with the learned potential PET-MAD, which also proposed the steps, and relaxed on r²SCAN+rVV10's forces at the k-point (¼, ¼, ¼). Values in r²SCAN, PBEsol and LDA are each relaxed again in that functional, on its own lattice, and HSE06's are single points on the r²SCAN+rVV10 structures. Energies, gaps and charges are taken on four k-points that include Γ, after a search for lower electronic states, which also tries spin in the main method, and in the others if the gap is narrow. A gap is between the last filled and the first empty level there, a defect's included. The smooth cutoff is centred at 570 eV, or 510 eV in HSE06. The cell's size and c/a are free, and it keeps its hexagonal shape. The cations are in one fixed quasi-random arrangement. Coordinations are Hoppe's effective ones, with their weighted bond lengths. The dopants' and vacancies' sites aren't searched again in the reversed state, so it can differ in energy. Uniform reversal is a climbing elastic band on which the columns of atoms along c are held in step. The atoms are otherwise free. A barrier is its top over the starting state. That top wasn't tested for a second unstable direction, so a lower way may lie beside it. The polarisation is half the charge that a reversal moves along c, by Berry phases. Those phases, and the images' and the reversed state's energies, are at (¼, ¼, ¼). The steepest slope is the field along c at which the band's own path would run downhill throughout. Nothing is relaxed in a field, so it only estimates the intrinsic coercive field. Real films switch by nuclei and moving walls, at lower fields. The free path holds no atoms, and its barrier depends on the cell's size. It was searched with PET-MAD, on which its way between the saddles rests. The other methods have only the saddle that is highest in the main one.", "known_errors": ["The checks against measurements give mean differences, for r²SCAN+rVV10 unless another method is named. Our marks were set beforehand. A value's is in brackets, and changes between compositions or stresses have to be within 50% of their size, with 80% going the right way.", "The polarisation, against the remanent one of AlScN, AlBN, AlYN, AlGdN, GaScN and ZnMgO films: 7% off on 15 values (mark 10%); the changes are 37% off; 6 of 6 go the right way. This met our marks.", "The steepest slope of a uniform reversal's energy against its polarisation, in stress-free cells, against alloy films' coercive fields: 4.0 times as large on 9 values (mark 50%). This missed our marks. In clamped AlScN it's 6 times. Films switch by nuclei and moving walls.", "That slope's relative changes, against those of coercive fields: the changes are 39% off; 12 of 14 go the right way. This met our marks.", "Barriers have no measured values. Other dopants weren't checked, nor the effects of vacancies.", "VASP's r²SCAN+rVV10 differs by 1% on 6 barriers (of 228 meV per formula unit on average).", "In undoped crystals, on 24 barriers (of 409 meV per formula unit on average), the differences from the RPA are 3% for r²SCAN+rVV10, 4% for r²SCAN, 8% for PBEsol, 4% for LDA and 2% for HSE06.", "The free path is searched twice, the second time harder, and the lower sound one is kept. ", "Our DFT code warns that the Berry phases' mesh is coarse, but 2×2×4 k-points changed 7 polarisations by 0.2% at most.", "Another quasi-random arrangement of the dopants changed 12 uniform barriers by 4% on average, and 19 meV per formula unit at most."], "starting_state": {"r²SCAN+rVV10": {"a_A": 3.271, "c_A": 5.208, "c_over_a": 1.592, "mean_u": 0.3896, "least_and_most_buckling_of_a_column_A": [0.06, 0.69], "volume_per_cation_site_A3": 24.13, "by_element": {"Ga": {"coordination": 3.9, "bond_A": 1.95, "bader_charge_e": 1.64}, "Sc": {"coordination": 3.9, "bond_A": 2.075, "bader_charge_e": 1.89}, "N": {"coordination": 3.8, "bond_A": 1.974, "bader_charge_e": -1.71}}}, "gap_eV": {"r²SCAN+rVV10": 1.37, "HSE06": 2.11}}, "uniform_reversal": {"by the layered hexagonal structure": {"motion": "Each buckled layer flattens, and buckles the other way.", "barrier_meV_per_formula_unit": {"r²SCAN+rVV10": 246.7, "r²SCAN": 257.3, "PBEsol": 228.4, "LDA": 231.5, "HSE06": 256.1}, "polarisation_uC_per_cm2": {"r²SCAN+rVV10": 112.5, "r²SCAN": 112.4, "PBEsol": 112.7, "LDA": 114.6}, "steepest_slope_as_a_field_there_and_back_MV_per_cm": {"r²SCAN+rVV10": [27.1, 24.8], "r²SCAN": [28.0, 25.7], "PBEsol": [25.2, 22.8], "LDA": [25.7, 23.3]}, "reversed_state's_energy_meV_per_formula_unit": {"r²SCAN+rVV10": 7.0, "r²SCAN": 7.9, "PBEsol": 7.1, "LDA": 6.6}, "r²SCAN+rVV10": {"anions'_mean_travel_against_the_cations_A": 1.153, "effective_charge_of_an_anion_over_that_travel_e": -3.0, "images": {"charge_switched_uC_per_cm2": [0.0, 5.1, 12.7, 24.0, 42.3, 71.6, 111.0, 146.9, 177.5, 198.1, 210.9, 219.2, 225.0], "energy_meV_per_formula_unit": [0.0, 9.9, 38.5, 84.4, 145.3, 212.4, 246.7, 218.5, 154.7, 92.8, 45.9, 16.9, 7.0], "largest_force_left_eV_per_A": 0.06}}, "top": {"r²SCAN+rVV10": {"a_A": 3.415, "c_A": 4.582, "c_over_a": 1.342, "mean_u": 0.4972, "least_and_most_buckling_of_a_column_A": [0.01, 0.05], "volume_per_cation_site_A3": 23.14, "by_element": {"Ga": {"coordination": 3.9, "bond_A": 1.978, "bader_charge_e": 1.67}, "Sc": {"coordination": 4.4, "bond_A": 2.104, "bader_charge_e": 1.89}, "N": {"coordination": 3.9, "bond_A": 2.006, "bader_charge_e": -1.73}}}, "gap_eV": {"r²SCAN+rVV10": 1.06, "HSE06": 1.71}}}}, "lowest_free_path_found": {"search": "PET-MAD relaxed 10 paths, towards 1 reversed state. The one that was kept, by its r²SCAN+rVV10 top, began as the route by the layered hexagonal structure, taken by single columns. It has 18 high summits in PET-MAD, of which r²SCAN+rVV10 refined 2.", "barrier_meV_per_formula_unit": {"r²SCAN+rVV10": 88.2, "r²SCAN": 83.6, "PBEsol": 82.8, "LDA": 88.3, "HSE06": 81.2}, "r²SCAN+rVV10": {"barrier_eV_per_cell": 4.23, "barrier_over_the_lowest_uniform_one": 0.36, "columns_at_the_top": {"under a fifth of the way": 11, "on their way": 1, "over four fifths of the way": 12}}, "top": {"r²SCAN+rVV10": {"a_A": 3.284, "c_A": 5.264, "c_over_a": 1.603, "mean_u": 0.5061, "least_and_most_buckling_of_a_column_A": [-0.71, 0.73], "volume_per_cation_site_A3": 24.58, "by_element": {"Ga": {"coordination": 3.9, "bond_A": 1.943, "bader_charge_e": 1.65}, "Sc": {"coordination": 3.9, "bond_A": 2.079, "bader_charge_e": 1.89}, "N": {"coordination": 3.8, "bond_A": 1.969, "bader_charge_e": -1.71}}}, "gap_eV": {"r²SCAN+rVV10": 1.66, "HSE06": 2.4}}}, "changes": {"from": "GaN with Sc on 25% of the cation sites, stress-free", "the barrier to uniform reversal by the layered hexagonal structure, in meV per formula unit": {"r²SCAN+rVV10": -21.5, "r²SCAN": -21.5, "PBEsol": -19.9, "LDA": -20.6, "HSE06": -20.0, "methods_agree_on_the_sign": "yes"}, "the barrier on the lowest free path found, in meV per formula unit": {"r²SCAN+rVV10": -7.2, "r²SCAN": -7.1, "PBEsol": -5.9, "LDA": -6.1, "HSE06": -6.9, "methods_agree_on_the_sign": "yes"}, "the polarisation that reverses by the layered hexagonal structure, in μC/cm²": {"r²SCAN+rVV10": -8.9, "r²SCAN": -8.7, "PBEsol": -8.8, "LDA": -9.1, "methods_agree_on_the_sign": "yes"}}, "r²SCAN+rVV10_structure_at_the_top_by_the_layered_hexagonal_structure": {"cell_A": [[10.245, 0.0, 0.0], [0.0, 11.83, 0.0], [0.0, 0.0, 9.163]], "fractional_positions": {"Ga": "0.9981 0.0047 0.9677; 0.1627 0.2496 0.9732; 0.9968 0.1596 0.2244; 0.1434 0.4018 0.2216; 0.9979 0.9992 0.4767; 0.1613 0.2473 0.4705; 0.9944 0.1703 0.7200; 0.1516 0.4166 0.7225; 0.9944 0.5002 0.9812; 0.0048 0.6712 0.2234; 0.1632 0.9187 0.2222; 0.9938 0.5005 0.4621; 0.1639 0.7494 0.4736; 0.9972 0.6660 0.7206; 0.1629 0.9194 0.7224; 0.3312 0.1645 0.2251; 0.5059 0.2532 0.4547; 0.3340 0.4959 0.9451; 0.5056 0.7460 0.9690; 0.5021 0.9221 0.2207; 0.5077 0.7518 0.4747; 0.5065 0.9166 0.7240; 0.8356 0.2514 0.9733; 0.6697 0.1570 0.2248; 0.6727 0.9990 0.4757; 0.8323 0.2480 0.4719; 0.6719 0.1664 0.7241; 0.8340 0.4189 0.7213; 0.6625 0.5039 0.9990; 0.8352 0.7491 0.9718; 0.8404 0.9175 0.2235; 0.6632 0.4982 0.4451; 0.8370 0.7515 0.4721; 0.6780 0.6668 0.7192; 0.8379 0.9162 0.7211", "Sc": "0.1585 0.7516 0.9701; 0.3313 0.0007 0.9717; 0.5037 0.2607 0.0055; 0.3345 0.9981 0.4732; 0.3361 0.1747 0.7216; 0.5192 0.4156 0.7252; 0.3389 0.6686 0.2212; 0.3327 0.4897 0.4923; 0.3362 0.6717 0.7224; 0.6739 0.9975 0.9699; 0.8294 0.4122 0.2225; 0.6720 0.6755 0.2250", "N": "0.0015 0.9996 0.2233; 0.1610 0.2404 0.2192; 0.9993 0.1642 0.4756; 0.1571 0.4123 0.4420; 0.0001 0.0042 0.7196; 0.1524 0.2598 0.7229; 0.9980 0.1690 0.9676; 0.1706 0.4204 0.9992; 0.0028 0.5083 0.2200; 0.1677 0.7549 0.2166; 0.0022 0.6643 0.4725; 0.1575 0.9111 0.4721; 0.9989 0.5015 0.7215; 0.1599 0.7540 0.7242; 0.9903 0.6603 0.9693; 0.1559 0.9232 0.9703; 0.3310 0.9991 0.2230; 0.5007 0.2306 0.2298; 0.3302 0.1755 0.4765; 0.5066 0.4154 0.4808; 0.3346 0.9941 0.7206; 0.5140 0.2451 0.7212; 0.3267 0.1751 0.9676; 0.4993 0.4310 0.9582; 0.4943 0.7627 0.2230; 0.3346 0.6664 0.4670; 0.5117 0.9144 0.4739; 0.3173 0.4925 0.7171; 0.5143 0.7519 0.7185; 0.3392 0.6587 0.9726; 0.5007 0.9063 0.9690; 0.6721 0.9930 0.2207; 0.8342 0.2364 0.2271; 0.6693 0.1629 0.4713; 0.8328 0.4156 0.4679; 0.6726 0.9999 0.7229; 0.8330 0.2536 0.7165; 0.6772 0.1707 0.9751; 0.8327 0.4156 0.9742; 0.6673 0.5064 0.2205; 0.8496 0.7572 0.2266; 0.6703 0.6669 0.4687; 0.8356 0.9166 0.4748; 0.6840 0.5088 0.7213; 0.8383 0.7523 0.7155; 0.6709 0.6695 0.9737; 0.8461 0.9103 0.9681"}}, "run_times": ["one route's r²SCAN+rVV10 relaxations and elastic bands in our DFT code, with starts and steps from PET-MAD (94 atoms): 514 s on 8 vCPUs (AMD EPYC).", "a search for paths with PET-MAD, and its r²SCAN+rVV10 saddles in our DFT code, 2 runs (94 atoms): 2,535 to 8,741 s each on 16 vCPUs (AMD EPYC, Intel Xeon).", "r²SCAN+rVV10 single points in our DFT code, with a search for lower electronic states and Bader charges (94 atoms): 1,129 s on 8 vCPUs (AMD EPYC 9755).", "the phases, bands and saddle relaxed again in r²SCAN, in our DFT code, with steps from PET-MAD (94 atoms): 1,654 s on 8 vCPUs (Intel Xeon).", "r²SCAN single points in our DFT code, with a search for lower electronic states (94 atoms): 1,116 s on 8 vCPUs (Intel Xeon).", "the phases, bands and saddle relaxed again in PBEsol, in our DFT code, with steps from PET-MAD (94 atoms): 501 s on 8 vCPUs (Intel Xeon).", "PBEsol single points in our DFT code, with a search for lower electronic states (94 atoms): 190 s on 8 vCPUs (Intel Xeon).", "the phases, bands and saddle relaxed again in LDA, in our DFT code, with steps from PET-MAD (94 atoms): 377 s on 8 vCPUs (AMD EPYC).", "LDA single points in our DFT code, with a search for lower electronic states (94 atoms): 117 s on 8 vCPUs (Intel Xeon).", "HSE06 single points in our DFT code, with a search for lower electronic states (94 atoms): 122 s on one H100.", "r²SCAN+rVV10 single points in our DFT code, with a search for lower electronic states and Berry phases (94 atoms): 715 s on 8 vCPUs (Intel Xeon).", "r²SCAN single points in our DFT code, with a search for lower electronic states and Berry phases (94 atoms): 1,366 s on 8 vCPUs (Intel Xeon).", "PBEsol single points in our DFT code, with a search for lower electronic states and Berry phases (94 atoms): 259 s on 8 vCPUs (Intel Xeon).", "LDA single points in our DFT code, with a search for lower electronic states and Berry phases (94 atoms): 125 s on 8 vCPUs (AMD EPYC)."]}